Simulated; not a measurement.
{"formula": "AgCNH2S2", "space_group": "I-42d", "property": "Pockels effect", "method": {"name": "r²SCAN perturbation theory for χ⁽²⁾, the Raman tensors, the Born charges and the vibrations at Γ, in a clamped cell at 0 K and at low optical frequency", "program": "The DFT code, with our own scripts for combining those by Veithen, Gonze and Ghosez's formula", "known_error": "In our tests on ten bulk crystals with gaps over 1.5 eV in r²SCAN, a main entry was typically 16% from the measured one and 0.6 to 1.3 times it, but three or four times off against films of AlN and GaN, and other entries were rougher."}, "notes": ["r is in Voigt's notation, with x, y and z along a, b and c. Symmetry gives the entries that aren't listed, and all change sign in the inverted crystal.", "Each largest value is over all polarisations of the light and directions of the field. The field's sense, which isn't given, is the one that makes r positive, and its parts' signs follow that.", "A field E changes the refractive index n by −n³rE/2.", "The groups that contain hydrogen are held in one orientation here. In a real crystal such groups often turn or are disordered, which can average their share of the effect away.", "A direction in square brackets is a lattice vector's.", "The remaining notes are on the crystal's structure and ground state.", "r²SCAN puts Cu's and Ag's filled d levels too high, so such a compound's gap is typically 0.6 to 1.1 eV too narrow, and can close."], "values": {"largest_r_pm_per_V": 5.59, "largest_n3r_pm_per_V": 62.7, "largest_n3r_over_the_permittivity_along_the_field_pm_per_V": 7.32, "of_the_largest_r": {"light_polarised": "at θ = 52° from z and φ = 45° from x", "field": "at θ = 60° from z and φ = 45° from x", "electrons_part_pm_per_V": 2.08, "ions_part_pm_per_V": 3.52, "clamped_permittivity_along_the_field": 8.78, "vibrations_that_give_most": [{"frequency_cm-1": 101, "part_pm_per_V": 1.14, "kinetic_energy": "44% on S, 30% on Ag and 19% on N"}, {"frequency_cm-1": 94, "part_pm_per_V": 0.45, "kinetic_energy": "57% on S and 33% on Ag"}]}, "of_the_largest_n3r_over_the_permittivity": {"light_polarised": "at θ = 61° from z and φ = 45° from x", "field": "along [111]", "refractive_index": 2.253, "r_pm_per_V": 5.38, "electrons_part_pm_per_V": 2.0, "ions_part_pm_per_V": 3.38, "clamped_permittivity_along_the_field": 8.4, "vibrations_that_give_most": [{"frequency_cm-1": 94, "part_pm_per_V": 0.82, "kinetic_energy": "57% on S and 33% on Ag"}, {"frequency_cm-1": 101, "part_pm_per_V": 0.77, "kinetic_energy": "44% on S, 30% on Ag and 19% on N"}]}, "r_pm_per_V": {"r41": 5.01, "r63": 4.45}, "electrons_parts_pm_per_V": {"r41": 1.86, "r63": 1.66}, "ions_parts_pm_per_V": {"r41": 3.15, "r63": 2.79}, "refractive_indices_for_light_polarised": {"across c": 2.284, "along c": 2.158}}, "structure": {"cell": {"a": 8.057, "c": 12.046}, "sites": [["Ag", "8c", 0, 0, 0.151], ["C", "8d", 0.369, 0.25, 0.125], ["N", "8d", 0.5327, 0.25, 0.125], ["H", "16e", 0.0975, 0.6558, 0.589], ["S", "16e", 0.1006, 0.734, 0.9509]], "relaxed_in": "r²SCAN", "starting_structure": "a calculated one from the Materials Project"}, "ground_state": {"method": "r²SCAN", "program": "dft", "energy_above_hull_meV_per_atom": 76, "magnetic_order": "none"}, "notes_on_the_results": {"notes": ["The electrons' response keeps r²SCAN's own gap, which is about 2.2 eV on its k-mesh, though a mesh can miss the band edges. The cell is clamped, as above its acoustic resonances, so the part that a piezoelectric strain adds is left out.", "The product n³r is largest for about the same light and field as r."]}, "run_times": {"this_property": ["r²SCAN DFPT Raman tensors and χ⁽²⁾ with their ground state (28 atoms, 3×3×3 k-mesh, further k-points of its own for the field's response): 78 s on 16 vCPUs (Intel Xeon).", "r²SCAN DFPT Γ-point phonons, permittivity and Born charges with their ground state (28 atoms, 75 k-points, further k-points of its own for the field's response): 73 s on 16 vCPUs (AMD EPYC).", "Together these used 40 vCPU-minutes."]}}